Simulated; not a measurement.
{"formula": "MnC10O2N8H8", "space_group": "P-1", "property": "magnetocrystalline anisotropy and orbital moments", "method": {"name": "r²SCAN with spin–orbit coupling, in the projected form, by second variation", "program": "dft", "known_error": "On insulators with first-row d³ or high-spin d⁵ ions in our tests, it missed the measured anisotropy by up to 0.35 meV per magnetic atom. On eight of those in the DFT code, second variation missed by up to 0.13 meV, which was half of that crystal's measured value, and gave the wrong sign for one with a tiny anisotropy. r²SCAN has no unique form for spins that can tilt. On 60 random magnets with small cells, in the DFT code but with older PAW data and coarser k-meshes, the spin–orbit part in its multicollinear form, which we trust less, differed from the projected form's by a median of 21%, and had the other sign for 6. In the projected form, second variation came within 10% of self-consistent runs for 56 of the 58 of those that had both."}, "notes": ["The anisotropy is for 0 K, and includes the dipolar energy.", "The remaining notes are on the crystal's structure and ground state.", "Without a U, the gap in r²SCAN+rVV10 of a compound with moments on an open d shell can be several times too narrow.", "r²SCAN+rVV10 can choose the wrong magnetic order, or give one to a crystal that really has none."], "structure": {"cell": {"a": 6.227, "b": 7.045, "c": 7.578, "alpha": 70.08, "beta": 81.09, "gamma": 89.63}, "sites": [["Mn", "1a", 0, 0, 0], ["C", "2i", 0.136, 0.488, 0.3414], ["C", "2i", 0.1798, 0.3936, 0.522], ["C", "2i", 0.2569, 0.8792, 0.6408], ["C", "2i", 0.2786, 0.4841, 0.1678], ["C", "2i", 0.289, 0.915, 0.3266], ["O", "2i", 0.0968, 0.3122, 0.846], ["N", "2i", 0.0483, 0.4049, 0.6781], ["N", "2i", 0.1979, 0.9095, 0.7824], ["N", "2i", 0.2563, 0.977, 0.1695], ["N", "2i", 0.3382, 0.8319, 0.4947], ["H", "2i", 0.1881, 0.4283, 0.0813], ["H", "2i", 0.4136, 0.3879, 0.2064], ["H", "2i", 0.3234, 0.3082, 0.5487], ["H", "2i", 0.342, 0.6373, 0.081]], "relaxed_in": "r²SCAN+rVV10", "starting_structure": "a measured one from the Crystallography Open Database"}, "values": {"anisotropy_constant_MJ_per_m3": 0.016, "anisotropy_energy_meV_per_magnetic_atom": 0.03, "easy_axis": "[1 −0.11 0]", "hard_axis": "[0.23 1 −0.71]", "direction_is_clear_of_the_known_error": false}, "ground_state": {"method": "r²SCAN+rVV10", "program": "dft", "energy_above_hull_meV_per_atom": 371, "magnetic_order": "antiferromagnetic"}, "notes_on_the_results": {"notes": ["In the calculated order, spins are parallel out to 7.04 Å, and opposed in all of the Mn–Mn pairs at 7.58 Å and in all at 8.41 Å. The real crystal's pattern can be another.", "Spin–orbit coupling is added to the collinear state by second variation. In r²SCAN the spin moments within atomic spheres are Mn ±4.12 μB. Without spin–orbit coupling, and on a rough k-mesh, the gap is about 1.6 eV.", "The easiest direction comes out as [1 −0.11 0]. Spins along [−0.06 0.57 1] cost 0.0299 meV per magnetic atom more, and along [0.23 1 −0.71], the hardest, 0.1032. The barrier between the first two is K = 0.0155 MJ/m³. K is less than semilocal functionals usually miss by in an insulator, so which direction is easier isn't settled.", "In meV per magnetic atom, the energy along [−0.06 0.57 1] less that along [1 −0.11 0] is made of +0.0123 from spin–orbit coupling in second variation and +0.0176 from the dipolar fields between the atoms (without a sample's shape). Half the change in each element's spin–orbit energy is Mn +0.0145, C −0.0009, O −0.0010, N −0.0001, H +0.0000. That splits what two elements cause together equally between them, and would add up to the first part if second order were exact.", "Orbital moments projected on orthogonalised (Löwdin) atomic orbitals are all under 0.002 μB.", "The dipolar part is summed over the spin density of the run without spin–orbit coupling. It leaves out each atom's field on itself, taking an atom to be all the points that lie nearest to it. With touching spheres as the atoms, it would be +0.0204 meV per magnetic atom, in place of +0.0176.", "In its projected form, r²SCAN sees the spin density only along the direction that is being tested, so a tilt of the spins away from that direction has no exchange field.", "The finest k-mesh has 192 points, with a smearing of 0.05 eV. The directions are compared by their free energies at that smearing. The PAW data and the cutoff, of 594 eV, are the defaults of the DFT code.", "The remaining notes are on the crystal's structure and ground state.", "Its volume ends 7% smaller than in the measured structure from which it began. The calculation leaves out thermal and zero-point expansion."]}, "run_times": {"this_property": ["r²SCAN single point (58 atoms, 24 k-points, spin-polarised): 32 s on 8 vCPUs (Intel Xeon).", "NumPy and SciPy, dipolar sum over the spin density: 45 s on 8 vCPUs (Intel Xeon).", "r²SCAN single point with force-theorem magnetic anisotropy, continued from the converged state, 2 runs (58 atoms, 24 k-points, spin-polarised): 2.2 min and 7.8 min (192-point k-mesh for the non-self-consistent bands) on 8 vCPUs (Intel Xeon).", "Together these used 90 vCPU-minutes."]}}